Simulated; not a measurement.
{"formula": "Ag2(NH3)4SO4", "space_group": "P-42_1c", "property": "electronic permittivity and Born charges", "method": {"name": "HSE06 perturbation theory, with the ions held, on the structure from r²SCAN+rVV10", "program": "dft", "known_error": "In our tests of HSE06 on 19 crystals without moments, the electronic permittivity was typically 2% from the measured one, and at worst 35% too low, but no tested crystal was molecular or hydrogen-bonded."}, "notes": ["The indices and the reflectance, at normal incidence, hold well below the gap and above the vibrations, and the polarisability is by Clausius and Mossotti's relation. A single permittivity is a mean over directions, and the single index and the reflectance follow from the mean electronic permittivity. The principal indices are listed lowest first, and the birefringence is their spread.", "Tensors have x along a and y in the plane of a and b, and a Born tensor is that of the atom at its site's listed position, with a row for each direction of the field. An element's sites are numbered in the structure's order.", "The structure's stability wasn't tested in HSE06.", "The remaining notes are on the crystal's structure and ground state.", "r²SCAN+rVV10 puts Cu's and Ag's filled d levels too high, so such a compound's gap is typically 0.6 to 1.1 eV too narrow, and can close."], "values": {"electronic_permittivity": 2.69, "refractive_index": 1.64, "principal_refractive_indices": [1.606, 1.606, 1.708], "birefringence": 0.102, "reflectance_below_the_gap": 0.059, "electronic_polarisability_Å3_per_formula_unit": 18.8, "electronic_permittivity_tensor": [[2.58, 0, 0], [0, 2.58, 0], [0, 0, 2.92]], "born_charges_e": [{"site": "Ag", "mean": 0.84, "tensor": [[0.93, 0.22, 0], [0.23, 0.84, 0], [0, 0, 0.75]]}, {"site": "O", "mean": -1.65, "tensor": [[-1.47, -0.4, -0.33], [-0.24, -1.83, -0.67], [-0.24, -0.6, -1.66]]}, {"site": "N", "mean": -0.92, "tensor": [[-0.82, 0.01, -0.03], [0.04, -0.92, -0.04], [-0.06, -0.04, -1.03]]}, {"site": "H1", "mean": 0.43, "tensor": [[0.34, -0.06, 0.18], [-0.21, 0.34, -0.27], [0.32, -0.11, 0.6]]}, {"site": "H2", "mean": 0.42, "tensor": [[0.2, 0, -0.03], [-0.01, 0.42, 0.32], [-0.07, 0.18, 0.65]]}, {"site": "H3", "mean": 0.39, "tensor": [[0.67, -0.22, -0.11], [-0.14, 0.31, 0.05], [-0.07, 0.05, 0.2]]}, {"site": "S", "mean": 3.66, "tensor": [[3.73, 0.19, 0], [-0.19, 3.73, 0], [0, 0, 3.52]]}]}, "measured": ["Measured: refractive index 1.6899 (single crystal, along c, 293 K).", "Measured: refractive index 1.6104 (single crystal, in the basal plane, 293 K)."], "structure": {"cell": {"a": 8.359, "c": 6.253}, "sites": [["Ag", "4d", 0, 0.5, 0.0097], ["O", "8e", 0.0595, 0.1327, 0.1361], ["N", "8e", 0.1129, 0.7256, 0.4924], ["H", "8e", 0.0659, 0.7869, 0.3653], ["H", "8e", 0.1021, 0.7952, 0.626], ["H", "8e", 0.2322, 0.7072, 0.4645], ["S", "2a", 0, 0, 0]], "relaxed_in": "r²SCAN+rVV10", "starting_structure": "a measured one from the Crystallography Open Database"}, "ground_state": {"method": "r²SCAN+rVV10", "program": "dft", "energy_above_hull_meV_per_atom": 43, "magnetic_order": "none"}, "run_times": {"this_property": ["HSE06 single point (46 atoms, 8 k-points): 31 s on 16 vCPUs (Intel Xeon).", "HSE06 DFPT permittivity and Born charges with their ground state (46 atoms, 8 k-points, further k-points of its own for the field's response): 3.5 min on 16 vCPUs (Intel Xeon).", "Together these used 64 vCPU-minutes."]}}